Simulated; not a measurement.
{"material": "KTa₀.₅Nb₀.₅O₃/LaScO₃ on LaScO₃(001)", "family": "junctions of perovskite oxides", "design": {"substrate": "LaScO3", "face": "001", "first": "KTa0.5Nb0.5O3", "second": "LaScO3"}, "junction": "KTa₀.₅Nb₀.₅O₃/LaScO₃ on LaScO₃(001)", "structure": "perovskite", "substrate": "LaScO₃", "face": "(001)", "method": {"program": "dft", "version": "0.2.0 for most permittivities and relaxations of superlattices", "settings": "PAW at 520 eV. Each layer is relaxed in r²SCAN as a strained bulk crystal. Its band edges are those of a dielectric-dependent hybrid, which is PBE0 with its share of exact exchange set once to the inverse of the layer's electronic permittivity in r²SCAN. r²SCAN adds the shifts from a finer k-mesh and from spin–orbit coupling. The potentials at the atoms of an r²SCAN superlattice line up the two layers, whose middles are held while the interfaces relax, and the barriers are the mean of its two interfaces'."}, "check_against_measurements": {"summary": "The barrier for holes was compared with five measured junctions (Schafranek et al., 2011; Treske et al., 2015; Baniecki et al., 2017; Kim et al., 2019; Hoffmann et al., 2026), which are too few for a verdict. Two of the five are photoemission values that their authors think 0.3 and 0.4 eV too small, and two more junctions were left out since laboratories disagree. Its mean error was 0.58 eV in a value, more than the measured values' mean size of 0.34 eV, and 0.43 eV in a change between two junctions, which beats predicting no change (0.73 eV) only through one of the five. Two barriers calculated as 1.1 eV were measured as 0.16 and 0.30 eV, and one calculated as −0.54 eV as 0.15 eV. HSE06, which hadn't been chosen beforehand, did better on the same five, with 0.37 eV in a value and 0.16 eV in a change. The barrier for electrons did worse than predicting no change, with a mean error of 1.2 eV on six junctions, whose values were derived from valence offsets and gaps, or from tunnelling fits that their authors call underestimates (Kim et al., 2017 and 2019; Cho et al., 2021). Alloys and the gaps are unchecked.", "properties": {"barrier for holes": {"bar": "missed, with too few cases, an error in a change of 0.43 eV, against a bar of 0.35 and 0.73 for predicting no change, and an error in a value of 0.58 eV, against a bar of 0.17", "least_change_taken_as_resolved": "0.75 eV"}}, "failed": {"barrier for electrons": "an error in a change of 0.83 eV, against a bar of 0.13 and 0.27 for predicting no change"}}, "warnings": "An alloy is one small ordered cell, the interfaces are undoped, and the atoms don't vibrate. Whether a layer could be grown, or would relax its strain, separate or take another structure, is untested. Each bulk layer keeps a centre of inversion, so a ferroelectric is calculated unpolarised. The superlattice's free planes can polarise. In five junctions with a titanate, barring their moves in the plane changed the r²SCAN line-up by up to 0.05 eV. Relaxed in the DFT code's r²SCAN, eleven alloys' lattice constants lay from 0.1% below to 0.8% above the interpolated ones, so an alloy's strains can be out by that much. Two B cations in equal amounts are in rock-salt order, whose gap may be far from a random alloy's. The layers share an AO plane at one interface and a BO₂ plane at the other, and the barriers are the mean of the two. Those planes leave no charge even where the cations' valences differ, so any electron gas is left out.", "definitions": "The barrier for electrons is the second layer's conduction edge less the first's, and that for holes is the first's valence edge less the second's. Of the four methods, the last is the result, and the only one that the check against measurements speaks of. The substrate only sets the lattice in the plane. Strain is positive under tension, against a lattice that in an alloy is interpolated linearly between calculated ones.", "barriers_from_the_first_layer_into_the_second_eV": {"r²SCAN": {"electrons": 2.316, "holes": -0.014}, "HSE06": {"electrons": 2.74, "holes": -0.007}, "dielectric-dependent hybrid": {"electrons": 2.764, "holes": 0.166}, "that hybrid with spin–orbit coupling": {"electrons": 2.845, "holes": 0.155}}, "calculated_alignment": "straddling (type I)", "layers": [{"material": "KTa₀.₅Nb₀.₅O₃", "is_an_ordered_model_of_an_alloy": true, "strains_along_the_cell_vectors_in_the_plane_percent": [1.52, 1.52], "principal_strains_in_the_plane_percent": [1.52, 1.52], "strain_along_the_growth_percent": -0.54, "mean_bonds_A": {"Ta–O": 2.011, "Nb–O": 2.016}, "mean_B_O_B_angles_degrees": {"in the plane": 180.0, "across the plane": 180.0}, "electronic_permittivity_r2scan": 5.37, "share_of_exact_exchange": 0.186, "orbitals_of_the_edges_r2scan": {"valence": {"O 2p": 1.0}, "conduction": {"O 2p": 0.005, "Ta 5d": 0.417, "Nb 4d": 0.578}}, "gap_eV": {"r²SCAN": 2.136, "HSE06": 3.042, "dielectric-dependent hybrid": 3.242, "that hybrid with spin–orbit coupling": 3.169}, "structure_before_relaxing_A": {"symbols": ["O", "O", "O", "O", "O", "O", "O", "O", "O", "O", "O", "O", "Ta", "Nb", "Nb", "Ta", "K", "K", "K", "K"], "cell": [[5.733, 0.0, 0.0], [0.0, 5.733, 0.0], [0.0, 0.0, 7.913905]], "positions": [[1.289925, 1.576575, -0.197849], [4.156425, 1.289925, 0.197849], [1.576575, 4.443075, -0.197849], [4.443075, 4.156425, 0.197849], [0.286648, 0.0, 1.978476], [2.579852, 2.8665, 1.978476], [1.289925, 1.576575, 4.154802], [4.156425, 1.289925, 3.759103], [1.576575, 4.443075, 4.154802], [4.443075, 4.156425, 3.759103], [-0.286648, 0.0, 5.935428], [3.153148, 2.8665, 5.935428], [0.0, 0.0, 0.0], [2.8665, 2.8665, 0.0], [0.0, 0.0, 3.956952], [2.8665, 2.8665, 3.956952], [2.8665, 0.0, 1.978476], [0.0, 2.8665, 1.978476], [2.8665, 0.0, 5.935428], [0.0, 2.8665, 5.935428]]}, "structure_after_relaxing_A": {"symbols": ["O", "O", "O", "O", "O", "O", "O", "O", "O", "O", "O", "O", "Ta", "Nb", "Nb", "Ta", "K", "K", "K", "K"], "cell": [[5.733, 0.0, 0.0], [0.0, 5.733, 0.0], [1e-05, 0.0, 7.942998]], "positions": [[1.430257, 1.430265, 7.942964], [4.302754, 1.430253, 4.1e-05], [1.430256, 4.302747, 7.942958], [4.302753, 4.302735, 3.5e-05], [7.9e-05, -3.6e-05, 1.987306], [2.866426, 2.866464, 1.984194], [1.436259, 1.436247, 3.97154], [4.296752, 1.436235, 3.971465], [1.436258, 4.296765, 3.971534], [4.296751, 4.296753, 3.971459], [5.732931, 3.6e-05, 5.955693], [2.866584, 2.866536, 5.958805], [0.0, 0.0, 0.0], [2.8665, 2.8665, 0.0], [5e-06, 0.0, 3.971499], [2.866505, 2.8665, 3.971499], [2.866511, -0.000111, 1.98574], [-6e-06, 2.866389, 1.98576], [2.866498, 0.000111, 5.957259], [1.6e-05, 2.866611, 5.957239]]}}, {"material": "LaScO₃", "is_an_ordered_model_of_an_alloy": false, "strains_along_the_cell_vectors_in_the_plane_percent": [0.0, 0.0], "principal_strains_in_the_plane_percent": [0.0, 0.0], "strain_along_the_growth_percent": -0.12, "mean_bonds_A": {"Sc–O": 2.104}, "mean_B_O_B_angles_degrees": {"in the plane": 149.3, "across the plane": 147.5}, "electronic_permittivity_r2scan": 4.64, "share_of_exact_exchange": 0.216, "orbitals_of_the_edges_r2scan": {"valence": {"O 2p": 0.96, "La 5p": 0.011, "La 5d": 0.019, "La 4f": 0.006}, "conduction": {"O 2p": 0.022, "Sc 3d": 0.63, "La 5d": 0.099, "La 4f": 0.249}}, "gap_eV": {"r²SCAN": 4.437, "HSE06": 5.776, "dielectric-dependent hybrid": 6.172, "that hybrid with spin–orbit coupling": 6.168}, "structure_before_relaxing_A": {"symbols": ["O", "O", "O", "O", "O", "O", "O", "O", "O", "O", "O", "O", "Sc", "Sc", "Sc", "Sc", "La", "La", "La", "La"], "cell": [[5.733, 0.0, 0.0], [0.0, 5.733, 0.0], [0.0, 0.0, 8.107]], "positions": [[1.289925, 1.576575, -0.202692], [4.156425, 1.289925, 0.202692], [1.576575, 4.443075, -0.202692], [4.443075, 4.156425, 0.202692], [0.286626, 0.0, 2.02675], [2.579874, 2.8665, 2.02675], [1.289925, 1.576575, 4.256192], [4.156425, 1.289925, 3.850808], [1.576575, 4.443075, 4.256192], [4.443075, 4.156425, 3.850808], [-0.286626, 0.0, 6.08025], [3.153126, 2.8665, 6.08025], [0.0, 0.0, 0.0], [2.8665, 2.8665, 0.0], [0.0, 0.0, 4.0535], [2.8665, 2.8665, 4.0535], [2.8665, 0.0, 2.02675], [0.0, 2.8665, 2.02675], [2.8665, 0.0, 6.08025], [0.0, 2.8665, 6.08025]]}, "structure_after_relaxing_A": {"symbols": ["O", "O", "O", "O", "O", "O", "O", "O", "O", "O", "O", "O", "Sc", "Sc", "Sc", "Sc", "La", "La", "La", "La"], "cell": [[5.733, 0.0, 0.0], [0.0, 5.733, 0.0], [0.0, 0.0, 8.097501]], "positions": [[1.182107, 1.69116, 7.6738], [4.048607, 1.17534, 0.423701], [1.684393, 4.55766, 7.6738], [4.550893, 4.04184, 0.423701], [0.56364, 0.175148, 2.024375], [2.30286, 3.041648, 2.024375], [1.182107, 1.69116, 4.472452], [4.048607, 1.17534, 3.625049], [1.684393, 4.55766, 4.472452], [4.550893, 4.04184, 3.625049], [5.16936, -0.175148, 6.073126], [3.43014, 2.691352, 6.073126], [0.0, 0.0, -0.0], [2.8665, 2.8665, -0.0], [0.0, 0.0, 4.048751], [2.8665, 2.8665, 4.048751], [2.921745, -0.229547, 2.024375], [-0.055245, 2.636953, 2.024375], [2.811255, 0.229547, 6.073126], [0.055245, 3.096047, 6.073126]]}}], "superlattice": {"thicknesses_A": {"KTa₀.₅Nb₀.₅O₃": 21.8, "LaScO₃": 26.3}, "atoms_held": [1, 3, 6, 8, 11, 14, 17, 20, 23, 26, 29, 31, 34, 36, 39, 42, 45, 48, 51, 53, 56, 59, 63, 66, 70, 73, 76, 79, 82, 85, 89, 92, 95, 98, 102, 105, 108, 111, 115, 118], "structure_before_relaxing_A": {"symbols": ["O", "O", "O", "O", "O", "O", "O", "O", "O", "O", "O", "O", "O", "O", "O", "O", "O", "O", "O", "O", "O", "O", "O", "O", "O", "O", "O", "O", "O", "O", "O", "O", "O", "Ta", "Ta", "Ta", "Nb", "Nb", "Nb", "Nb", "Nb", "Ta", "Ta", "Ta", "K", "K", "K", "K", "K", "K", "K", "K", "K", "K", "K", "O", "O", "O", "O", "O", "O", "O", "O", "O", "O", "O", "O", "O", "O", "O", "O", "O", "O", "O", "O", "O", "O", "O", "O", "O", "O", "O", "O", "O", "O", "O", "O", "O", "O", "O", "O", "O", "O", "O", "Sc", "Sc", "Sc", "Sc", "Sc", "Sc", "Sc", "Sc", "Sc", "Sc", "Sc", "Sc", "Sc", "La", "La", "La", "La", "La", "La", "La", "La", "La", "La", "La", "La", "La"], "cell": [[5.733, 0.0, 0.0], [0.0, 5.733, 0.0], [2.8e-05, 0.0, 48.160123]], "positions": [[1.430275, 1.430265, 48.160088], [1.430257, 1.430265, 7.942964], [1.430267, 1.430265, 15.885962], [4.302764, 1.430253, 7.943039], [4.302774, 1.430253, 15.886037], [1.430274, 4.302747, 48.160082], [1.430256, 4.302747, 7.942958], [1.430266, 4.302747, 15.885956], [4.302763, 4.302735, 7.943033], [4.302773, 4.302735, 15.886031], [7.9e-05, 5.732964, 1.987306], [8.9e-05, 5.732964, 9.930304], [9.9e-05, 5.732964, 17.873302], [2.866426, 2.866464, 1.984194], [2.866436, 2.866464, 9.927192], [2.866446, 2.866464, 17.87019], [1.436259, 1.436247, 3.97154], [1.436269, 1.436247, 11.914538], [1.436279, 1.436247, 19.857536], [4.296752, 1.436235, 3.971465], [4.296762, 1.436235, 11.914463], [4.296772, 1.436235, 19.857461], [1.436258, 4.296765, 3.971534], [1.436268, 4.296765, 11.914532], [1.436278, 4.296765, 19.85753], [4.296751, 4.296753, 3.971459], [4.296761, 4.296753, 11.914457], [4.296771, 4.296753, 19.857455], [5.732931, 3.6e-05, 5.955693], [5.732941, 3.6e-05, 13.898691], [2.866584, 2.866536, 5.958805], [2.866594, 2.866536, 13.901803], [2.866604, 2.866536, 21.844801], [0.0, -0.0, -0.0], [1e-05, -0.0, 7.942998], [2e-05, -0.0, 15.885996], [2.86651, 2.8665, 7.942998], [2.86652, 2.8665, 15.885996], [5e-06, -0.0, 3.971499], [1.5e-05, -0.0, 11.914497], [2.5e-05, -0.0, 19.857495], [2.866505, 2.8665, 3.971499], [2.866515, 2.8665, 11.914497], [2.866525, 2.8665, 19.857495], [2.866511, 5.732889, 1.98574], [2.866521, 5.732889, 9.928738], [2.866531, 5.732889, 17.871736], [5.732994, 2.866389, 1.98576], [5.733004, 2.866389, 9.928758], [1.4e-05, 2.866389, 17.871756], [2.866498, 0.000111, 5.957259], [2.866508, 0.000111, 13.900257], [1.6e-05, 2.866611, 5.957239], [2.6e-05, 2.866611, 13.900237], [3.6e-05, 2.866611, 21.843235], [1.182134, 1.69116, 23.443919], [1.182134, 1.69116, 31.54142], [1.182134, 1.69116, 39.638921], [4.048634, 1.17534, 24.291321], [4.048634, 1.17534, 32.388822], [4.048634, 1.17534, 40.486323], [4.048607, 1.17534, 0.423701], [1.68442, 4.55766, 23.443919], [1.68442, 4.55766, 31.54142], [1.68442, 4.55766, 39.638921], [4.55092, 4.04184, 24.291321], [4.55092, 4.04184, 32.388822], [4.55092, 4.04184, 40.486323], [4.550893, 4.04184, 0.423701], [0.563667, 0.175148, 25.891995], [0.563667, 0.175148, 33.989496], [0.563667, 0.175148, 42.086997], [2.302887, 3.041648, 25.891995], [2.302887, 3.041648, 33.989496], [2.302887, 3.041648, 42.086997], [1.182134, 1.69116, 28.340072], [1.182134, 1.69116, 36.437573], [1.182134, 1.69116, 44.535074], [4.048634, 1.17534, 27.492669], [4.048634, 1.17534, 35.59017], [4.048634, 1.17534, 43.687671], [1.68442, 4.55766, 28.340072], [1.68442, 4.55766, 36.437573], [1.68442, 4.55766, 44.535074], [4.55092, 4.04184, 27.492669], [4.55092, 4.04184, 35.59017], [4.55092, 4.04184, 43.687671], [5.169388, 5.557852, 21.843245], [5.169388, 5.557852, 29.940746], [5.169388, 5.557852, 38.038247], [5.169388, 5.557852, 46.135748], [3.430168, 2.691352, 29.940746], [3.430168, 2.691352, 38.038247], [3.430168, 2.691352, 46.135748], [2.7e-05, -0.0, 23.86762], [2.7e-05, -0.0, 31.965121], [2.7e-05, -0.0, 40.062622], [2.866527, 2.8665, 23.86762], [2.866527, 2.8665, 31.965121], [2.866527, 2.8665, 40.062622], [2.8665, 2.8665, -0.0], [2.7e-05, -0.0, 27.916371], [2.7e-05, -0.0, 36.013872], [2.7e-05, -0.0, 44.111373], [2.866527, 2.8665, 27.916371], [2.866527, 2.8665, 36.013872], [2.866527, 2.8665, 44.111373], [2.921772, 5.503453, 25.891995], [2.921773, 5.503453, 33.989496], [2.921773, 5.503453, 42.086997], [5.677782, 2.636953, 25.891995], [5.677782, 2.636953, 33.989496], [5.677782, 2.636953, 42.086997], [2.811282, 0.229547, 21.843245], [2.811282, 0.229547, 29.940746], [2.811282, 0.229547, 38.038247], [2.811282, 0.229547, 46.135748], [0.055272, 3.096047, 29.940746], [0.055272, 3.096047, 38.038247], [0.055272, 3.096047, 46.135748]]}, "structure_after_relaxing_A": {"symbols": ["O", "O", "O", "O", "O", "O", "O", "O", "O", "O", "O", "O", "O", "O", "O", "O", "O", "O", "O", "O", "O", "O", "O", "O", "O", "O", "O", "O", "O", "O", "O", "O", "O", "Ta", "Ta", "Ta", "Nb", "Nb", "Nb", "Nb", "Nb", "Ta", "Ta", "Ta", "K", "K", "K", "K", "K", "K", "K", "K", "K", "K", "K", "O", "O", "O", "O", "O", "O", "O", "O", "O", "O", "O", "O", "O", "O", "O", "O", "O", "O", "O", "O", "O", "O", "O", "O", "O", "O", "O", "O", "O", "O", "O", "O", "O", "O", "O", "O", "O", "O", "O", "Sc", "Sc", "Sc", "Sc", "Sc", "Sc", "Sc", "Sc", "Sc", "Sc", "Sc", "Sc", "Sc", "La", "La", "La", "La", "La", "La", "La", "La", "La", "La", "La", "La", "La"], "cell": [[5.733, 0.0, 0.0], [0.0, 5.733, 0.0], [2.8e-05, 0.0, 48.160123]], "positions": [[1.352914, 1.427789, 47.729468], [1.430257, 1.430265, 7.942964], [1.394226, 1.42189, 15.869797], [4.302764, 1.430253, 7.943039], [4.270088, 1.451046, 15.903911], [1.414887, 4.397805, 47.729996], [1.430256, 4.302747, 7.942958], [1.39958, 4.318065, 15.868052], [4.302763, 4.302735, 7.943033], [4.26314, 4.290363, 15.905387], [0.139839, 5.727861, 1.937975], [8.9e-05, 5.732964, 9.930304], [0.033575, 5.716705, 17.870176], [2.761705, 2.829607, 2.047348], [2.866436, 2.866464, 9.927192], [2.773951, 2.849311, 17.868371], [1.419676, 1.403872, 4.017208], [1.436269, 1.436247, 11.914538], [1.449668, 1.385924, 20.002742], [4.334075, 1.400772, 3.941023], [4.296762, 1.436235, 11.914463], [4.288708, 1.412294, 19.747479], [1.442277, 4.28795, 4.015613], [1.436268, 4.296765, 11.914532], [1.502507, 4.342807, 20.013017], [4.290812, 4.282958, 3.938151], [4.296761, 4.296753, 11.914457], [4.28623, 4.297403, 19.767898], [5.717682, -0.009743, 5.957078], [5.732941, 3.6e-05, 13.898691], [2.882294, 2.840418, 5.976551], [2.866594, 2.866536, 13.901803], [3.092501, 2.735824, 21.751144], [-0.046244, 0.0317, 0.012745], [1e-05, 0.0, 7.942998], [0.133224, 0.008423, 15.884406], [2.86651, 2.8665, 7.942998], [2.995897, 2.875217, 15.883291], [0.019558, 0.141785, 4.003995], [1.5e-05, 0.0, 11.914497], [-0.034119, 0.14775, 19.869353], [2.860645, 3.015487, 3.943677], [2.866515, 2.8665, 11.914497], [2.890437, 3.024669, 19.858119], [2.88428, 5.789131, 1.997712], [2.866521, 5.732889, 9.928738], [2.885046, 5.775961, 17.83976], [5.715159, 2.916942, 2.000373], [5.733004, 2.866389, 9.928758], [0.04198, 2.910731, 17.8558], [2.875641, 0.03453, 5.975584], [2.866508, 0.000111, 13.900257], [-0.003579, 2.906352, 5.974725], [2.6e-05, 2.866611, 13.900237], [0.025218, 2.973674, 21.914643], [1.363349, 1.545061, 23.605295], [1.182134, 1.69116, 31.54142], [1.182936, 1.689837, 39.639593], [4.117182, 1.179102, 24.154567], [4.048634, 1.17534, 32.388822], [4.050968, 1.179184, 40.493384], [4.342394, 1.398931, -0.001197], [1.820623, 4.617285, 23.552392], [1.68442, 4.55766, 31.54142], [1.682147, 4.556953, 39.637867], [4.54769, 4.078595, 24.328828], [4.55092, 4.04184, 32.388822], [4.547371, 4.045896, 40.496272], [4.361015, 4.332216, -0.008386], [0.551486, 0.141364, 25.914285], [0.563667, 0.175148, 33.989496], [0.554766, 0.173073, 42.076741], [2.325918, 3.045647, 25.904576], [2.302887, 3.041648, 33.989496], [2.307426, 3.042748, 42.075195], [1.19738, 1.688671, 28.339086], [1.182134, 1.69116, 36.437573], [1.113171, 1.746581, 44.473707], [4.067442, 1.185389, 27.469713], [4.048634, 1.17534, 35.59017], [4.009339, 1.129977, 43.736358], [1.694681, 4.555768, 28.351446], [1.68442, 4.55766, 36.437573], [1.751379, 4.621306, 44.473281], [4.572774, 4.031705, 27.50465], [4.55092, 4.04184, 35.59017], [4.59327, 3.997356, 43.755073], [5.406115, 5.704525, 21.762798], [5.169681, 5.561016, 29.944845], [5.169388, 5.557852, 38.038247], [5.304868, 5.652484, 46.114666], [3.438096, 2.68708, 29.944979], [3.430168, 2.691352, 38.038247], [3.309619, 2.728127, 46.094812], [0.080014, -0.041596, 23.904998], [2.7e-05, 0.0, 31.965121], [-0.003713, -5e-06, 40.054049], [2.862893, 2.873958, 23.905203], [2.866527, 2.8665, 31.965121], [2.868154, 2.866465, 40.0557], [2.872016, 2.910322, -0.003778], [0.006564, -0.002481, 27.921273], [2.7e-05, 0.0, 36.013872], [0.027002, -0.015035, 44.086022], [2.884025, 2.874662, 27.921345], [2.866527, 2.8665, 36.013872], [2.835361, 2.853908, 44.097004], [2.938785, 5.526343, 25.85875], [2.921773, 5.503453, 33.989496], [2.916573, 5.495666, 42.086973], [5.699178, 2.638256, 25.880749], [5.677782, 2.636953, 33.989496], [5.679554, 2.628825, 42.090783], [2.851261, 0.245176, 22.018401], [2.812185, 0.231032, 29.940451], [2.811282, 0.229547, 38.038247], [2.863245, 0.157867, 46.131582], [0.062346, 3.096141, 29.931947], [0.055272, 3.096047, 38.038247], [-0.039925, 2.990851, 46.14292]]}}, "run_times": ["r²SCAN relaxation of a strained layer in the DFT code, 4 runs (20 atoms): 45 to 138 s each on 16 vCPUs (AMD EPYC, Intel Xeon).", "r²SCAN bands and permittivity of a strained layer in the DFT code, 2 runs (20 atoms): 61 to 85 s each on 16 vCPUs (AMD EPYC).", "r²SCAN, HSE06, dielectric-dependent hybrid and spin–orbit levels of a strained layer in the DFT code, 2 runs (20 atoms): 110 to 133 s each on 16 vCPUs (AMD EPYC).", "r²SCAN relaxation of the superlattice (120 atoms): 1,061 s on 16 vCPUs (Intel Xeon)."]}